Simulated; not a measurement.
{"formula": "Cr4Mn", "space_group": "C2/m", "property": "magnetocrystalline anisotropy and orbital moments", "method": {"name": "r²SCAN with spin–orbit coupling, in the projected form, by second variation, summed by tetrahedra, without the spins' canting", "program": "dft", "known_error": "On 20 ferromagnetic metals in our tests, given their measured structures and orders, it had the measured easy direction for 16 and the anisotropy constant within a factor of two for 10, but another order can reverse its sign. r²SCAN has no unique form for spins that can tilt. On 60 random magnets with small cells, in the DFT code but with smearing, older PAW data and coarser k-meshes, the spin–orbit part in its multicollinear form, which we trust less, differed from the projected form's by a median of 21%, and had the other sign for 6."}, "notes": ["The anisotropy is for 0 K, and includes the dipolar energy. We haven't tested the orbital moments against measurements.", "The remaining notes are on the crystal's structure and ground state.", "Another structure of this formula, one from Alexandria in space group I4/m, lies 13 meV per atom below the crystal.", "r²SCAN puts the magnetic metals Cr, Fe and Co too low in energy beside many of their compounds, so one that has been made can seem unstable, most of all where that element is among its competing phases.", "r²SCAN can give a metal moments that are too large, or that the real one lacks, and can choose the wrong order.", "r²SCAN's large moments on Cr made several metals' volumes over 5% too large in our tests."], "structure": {"cell": {"a": 12.408, "b": 4.207, "c": 2.599, "beta": 96.67}, "sites": [["Cr", "4i", 0.2012, 0, 0.8061], ["Cr", "4i", 0.3998, 0, 0.5948], ["Mn", "2a", 0, 0, 0]], "relaxed_in": "r²SCAN", "starting_structure": "a calculated one from the Alexandria database"}, "values": {"anisotropy_constant_MJ_per_m3": 0.044, "anisotropy_energy_meV_per_magnetic_atom": 0.0037, "easy_axis": "[0.55 0 1]", "hard_axis": "[−0.06 0 1]", "direction_is_clear_of_the_k_point_error": true, "orbital_moments_μB": {"spins along [0.55 0 1]": {"Cr1": -0.011, "Cr2": -0.012, "Mn": 0.006}, "spins along b": {"Cr1": -0.013, "Cr2": -0.012, "Mn": 0.008}}}, "ground_state": {"method": "r²SCAN", "program": "dft", "energy_above_hull_meV_per_atom": 48, "magnetic_order": "antiferromagnetic"}, "notes_on_the_results": {"notes": ["In the calculated order, spins are opposed in all of the Cr1–Cr1 pairs at 2.57 Å and in all of the Cr1–Cr2 pairs at 2.59 Å. An element's sites are numbered as they come in the structure. The real crystal's pattern can be another.", "Spin–orbit coupling is added to the collinear state by second variation. In r²SCAN the spin moments within atomic spheres are Cr1 ±2.73, Cr2 ±2.74, Mn ±3.48 μB. The magnetic atoms are taken to be those of Cr1, Cr2 and Mn.", "The easiest direction is [0.55 0 1]. Spins along b cost 0.0037 meV per magnetic atom more, and along [−0.06 0 1], the hardest, 0.0323. The barrier between the first two is K = 0.044 MJ/m³, to within about 0.012 from the k-points and how they are summed.", "In meV per magnetic atom, the energy along b less that along [0.55 0 1] is made of +0.0091 from spin–orbit coupling in second variation with smearing, +0.0019 from removing the smearing and −0.0073 from the dipolar fields between the atoms (without a sample's shape). Half the change in each element's spin–orbit energy is Cr −0.0013, Mn +0.0106. That splits what two elements cause together equally between them, and would add up to the first part if second order were exact.", "Orbital moments are means over a site's atoms, projected on orthogonalised (Löwdin) atomic orbitals, in second variation, and positive where parallel to the atom's spin.", "The dipolar part is summed over the spin density of the run without spin–orbit coupling. It leaves out each atom's field on itself, taking an atom to be all the points that lie nearest to it. With touching spheres as the atoms, it would be −0.0075 meV per magnetic atom, in place of −0.0073.", "In its projected form, r²SCAN sees the spin density only along the direction that is being tested, so a tilt of the spins away from that direction has no exchange field. Symmetry lets the spins cant when they lie along some of these directions. The projected form leaves out the energy of that canting, which can exceed the whole anisotropy, and reverse its sign.", "The finest k-mesh has 2,520 points. The directions' energies are summed on it by tetrahedra, which have no smearing but converge more slowly with the k-mesh. The density, the spin and orbital moments and the elements' shares have a Gaussian smearing of 0.1 eV. The PAW data and the cutoff, of 528 eV, are the defaults of the DFT code."]}, "run_times": {"this_property": ["r²SCAN single point (10 atoms, 315 k-points, spin-polarised): 18 s on 8 vCPUs (Intel Xeon).", "NumPy and SciPy, dipolar sum over the spin density: 3 s on 8 vCPUs (Intel Xeon).", "r²SCAN single point with force-theorem magnetic anisotropy, continued from the converged state (10 atoms, 315 k-points, 2,520-point k-mesh for the non-self-consistent bands, spin-polarised): 4.4 min on 8 vCPUs (Intel Xeon).", "Together these used 38 vCPU-minutes."]}}